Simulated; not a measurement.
{"material": "amorphous La₄₃Si₄₃Y₁₄ oxide", "family": "silicate, aluminate and oxynitride glasses", "design": {"Al": 0, "Mg": 0, "Sr": 0, "La": 43, "Y": 14, "Sc": 0, "Ta": 0, "Ti": 0, "nitrogen": 0}, "nominal_atomic_percent": {"La": 15.84, "Si": 15.84, "Y": 5.16, "O": 63.17}, "method": "A learned potential (a NEP fitted to r²SCAN) cooled 16 melts of about 400 atoms from 3658 K at 7 K/ps in LAMMPS. Anions were kept from pairing in the melts, and any percentage of N in the name is of the anions. The densities and neighbours are the potential's, at 300 K, over the 16 that stayed amorphous. The mean coordination counts the anions around a cation, which lie within 3.2 Å of La, 2.1 Å of Si and 3 Å of Y. The neighbours are counted in the same way. The rest are means over small cells, which the potential quenched faster. r²SCAN in the DFT code relaxed the atoms without spin, in a cell whose volume the potential had set, and HSE06 was run on the result. A gap lies between a cell's highest filled and lowest empty levels at Γ, so tail and defect states count. The formation energy is from the elements' crystals and O₂ and N₂ molecules, with no correction. The quench is many orders of magnitude faster than any real melt's, and the glass has no hydrogen or pores, so a deposited film may be denser or lighter. This composition may crystallise or unmix when it is really melted.", "check_against_measurements": {"summary": "This method's density was compared with 56 measurements on bulk silicate, aluminate and oxynitride glasses, of which 23 were new after the potential's last refit. It was 4% low on average and 11% low at worst, in the only glass with Ta, and a change between two glasses was off by 3.7% (root mean square). Only one glass had Ti, and every one with nitrogen also had Mg, Sr, Sc, Y or La. The number density is the same quantity over the known mean mass, so it has the same errors. No deposited film was compared, and nor was any gap, formation energy or coordination number.", "properties": {"density": {"bar": "met", "least_change_taken_as_resolved": "8%"}, "number density": {"bar": "met", "least_change_taken_as_resolved": "8%"}}}, "density_g_per_cm3": {"mean": 4.693, "standard_error": 0.01}, "atoms_per_nm3": {"mean": 68.695, "standard_error": 0.149}, "mean_coordination": {"mean": 5.822, "standard_error": 0.012}, "formation_energy_ev_per_atom": {"mean": -3.429, "standard_error": 0.006}, "r2scan_gap_ev": {"mean": 4.504, "standard_error": 0.055}, "hse06_gap_ev": {"mean": 5.659, "standard_error": 0.081}, "each_glass_density_g_per_cm3": [4.759, 4.701, 4.668, 4.724, 4.65, 4.685, 4.68, 4.742, 4.722, 4.644, 4.648, 4.667, 4.701, 4.688, 4.768, 4.635], "neighbours": {"La": {"O": {"number": 7.404, "distance_angstrom": 2.576}}, "Si": {"O": {"number": 4.0, "distance_angstrom": 1.638}}, "Y": {"O": {"number": 6.561, "distance_angstrom": 2.353}}}, "small_cells": {"asked": 6, "relaxed": 6, "with_hse06": 6, "whose_relaxation_ended_early": 0, "with_crystalline_order": 0}, "run_times": ["a learned potential's quench at 7 K/ps in LAMMPS, 4 melts to a run, 4 runs (399 to 402 atoms): 3,776 to 4,714 s each on 4 vCPUs (AMD EPYC).", "a learned potential's quench of 6 small cells in LAMMPS (79 atoms): 317 s on 4 vCPUs (AMD EPYC).", "r²SCAN relaxation, 6 runs (76 to 79 atoms): 35 to 149 s each on 16 vCPUs (AMD EPYC, Intel Xeon).", "r²SCAN single point, 6 runs (76 to 79 atoms): 7 to 12 s each on 16 vCPUs (AMD EPYC, Intel Xeon).", "HSE06 single point, 6 runs (76 to 79 atoms): 18 to 42 s each on 16 vCPUs (AMD EPYC, Intel Xeon)."]}